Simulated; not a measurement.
{"formula": "Ta6NbAl", "space_group": "Cmmm", "property": "electric field gradients and quadrupole couplings", "method": {"name": "r²SCAN", "program": "dft", "known_error": "In our tests on 74 crystals, 83 quadrupole couplings of various elements lay typically 10% from the measured ones, and within 25% four times in five, though small ones can be far off."}, "notes": ["The gradients are for atoms at rest. Vzz is the tensor's principal value of largest size. A coupling is the size of eQVzz/h, for the isotope's tabulated quadrupole moment Q (Stone, IAEA, INDC(NDS)-0833, 2021). A site's number counts its element's sites in the structure's order.", "Spin–orbit coupling is left out, which can move the gradients at and beside Ta. In our tests it moved some heavy elements' by next to nothing, and Bi's in Bi₂Se₃ by over half."], "caution": "Some of these results are doubtful; see the notes after them.", "values": {"sites": {"Ta1": {"Vzz_1e21_V_per_m2": -8.08, "asymmetry": 1.0, "isotope": "181Ta", "quadrupole_coupling_size_MHz": 620, "highest_NQR_line_MHz": 119}, "Ta2": {"Vzz_1e21_V_per_m2": -9.54, "asymmetry": 0.4, "isotope": "181Ta", "quadrupole_coupling_size_MHz": 731, "highest_NQR_line_MHz": 154}, "Ta3": {"Vzz_1e21_V_per_m2": -9.71, "asymmetry": 0.25, "isotope": "181Ta", "quadrupole_coupling_size_MHz": 744, "highest_NQR_line_MHz": 158}, "Nb": {"Vzz_1e21_V_per_m2": 6.4, "asymmetry": 0.51, "isotope": "93Nb", "quadrupole_coupling_size_MHz": 49.5, "highest_NQR_line_MHz": 8.07}, "Al": {"Vzz_1e21_V_per_m2": -0.69, "asymmetry": 0.59, "Vzz_axis": "along b", "isotope": "27Al", "quadrupole_coupling_size_MHz": 2.45, "highest_NQR_line_MHz": 0.693}}}, "structure": {"cell": {"a": 6.593, "b": 9.283, "c": 4.622}, "sites": [["Ta", "4e", 0.25, 0.25, 0], ["Ta", "4h", 0.2316, 0, 0.5], ["Ta", "4j", 0, 0.2609, 0.5], ["Nb", "2a", 0, 0, 0], ["Al", "2b", 0.5, 0, 0]], "relaxed_in": "r²SCAN", "starting_structure": "a calculated one from the Alexandria database"}, "ground_state": {"method": "r²SCAN", "program": "dft", "energy_above_hull_meV_per_atom": 61, "magnetic_order": "none"}, "notes_on_the_results": {"notes": ["By Löwdin's projections, Al's p orbital along the axis of Vzz holds 0.90 electrons, and the two across it 0.86 each on average. These counts move charge from anions to cations, so they compare only between sites with like neighbours, and to about 0.03 electron. In our tests an imbalance of under 0.2 electron followed the gradient poorly.", "At Ta1, Ta2, Ta3 and Nb, a coarser mesh of k-points may change the gradient by up to a quarter, or by 0.04 × 10²¹ V/m² where it is small.", "Where the asymmetry is near 1, Vzz's sign and axis say little.", "The remaining notes are on the crystal's structure and ground state.", "Another structure of this formula, one from our own calculations in space group I2_12_12_1, lies 60 meV per atom below the crystal."]}, "run_times": {"this_property": ["r²SCAN single point with electric field gradients, 2 runs (8 atoms): 7 s (1,408 k-points) and 15 s (2,808 k-points) on 16 vCPUs (AMD EPYC).", "r²SCAN single point (8 atoms, 648 k-points): 22 s on 4 vCPUs (AMD EPYC).", "Together these used 7.3 vCPU-minutes."]}}